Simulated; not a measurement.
{"formula": "Ba3Au8Sn3", "space_group": "C2/m", "property": "Bader charges", "method": {"name": "r²SCAN, with Bader's analysis of the density", "program": "our DFT code", "known_error": "In our tests on over 100 crystals, our DFT code's and VASP's mean charges of an element differed by 0.01 e in the median, and by about 0.3 e at most, in perchlorates, where our DFT code's match a calculation with all the electrons."}, "notes": ["Sites are numbered by element in the order of the structure's list, and are given only where an element's atoms differ by 0.05 e or more.", "A Bader charge is not an oxidation state: in a salt it's usually smaller, and in an alloy it also counts how the atoms share the space.", "Our own script averages the atoms' charges, and gives any maximum of the density on a bond between two like atoms of a non-metal or metalloid to those atoms.", "Electrons between the atoms, as in an electride, count as an atom's unless the density has a maximum there.", "The values leave out spin–orbit coupling."], "caution": "The crystal's structure or ground state is in some doubt; see the notes after the results.", "values": {"mean_charges_e": {"Ba": 1.36, "Au": -0.68, "Sn": 0.45}, "charges_of_unlike_sites_e": {"Au1": -0.65, "Au2": -0.83, "Au3": -0.71, "Au4": -0.5, "Sn1": 0.49, "Sn2": 0.42}, "mean_basin_volumes_Å3": {"Ba": 25.5, "Au": 26.0, "Sn": 23.0}}, "structure": {"cell": {"a": 17.784, "b": 4.714, "c": 9.966, "beta": 122.1}, "sites": [["Ba", "2a", 0, 0, 0], ["Ba", "4i", 0.2982, 0, 0.3466], ["Au", "4i", 0.1087, 0, 0.3768], ["Au", "4i", 0.1373, 0, 0.8418], ["Au", "4i", 0.3637, 0, 0.7472], ["Au", "4i", 0.4844, 0, 0.2957], ["Sn", "2c", 0, 0, 0.5], ["Sn", "4i", 0.3251, 0, 0.9839]], "relaxed_in": "r²SCAN", "starting_structure": "a calculated one from the Alexandria database"}, "ground_state": {"method": "r²SCAN", "program": "our DFT code", "energy_above_hull_meV_per_atom": 32, "magnetic_order": "none"}, "notes_on_the_results": {"notes": ["The remaining notes are on the crystal's structure and ground state.", "Learned potentials relaxed some other structures of this formula and put them higher, and DFT didn't calculate them, so one may still be lower."]}, "run_times": {"this_property": ["Our DFT code, r²SCAN single point with Bader charges (14 atoms, 288 k-points): 38 s on 16 vCPUs (Intel Xeon)."]}}